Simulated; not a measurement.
{"formula": "Rb2Tl2SnBr6", "space_group": "C2/m", "property": "electric field gradients and quadrupole couplings", "method": {"name": "r²SCAN+rVV10", "program": "dft", "known_error": "In our tests on 74 crystals, 83 quadrupole couplings of various elements lay typically 10% from the measured ones, and within 25% four times in five, though small ones can be far off."}, "notes": ["The gradients are for atoms at rest. Vzz is the tensor's principal value of largest size. A coupling is the size of eQVzz/h, for the isotope's tabulated quadrupole moment Q (Stone, IAEA, INDC(NDS)-0833, 2021). A site's number counts its element's sites in the structure's order.", "Spin–orbit coupling is left out, which can move the gradients at and beside Tl and Sn. In our tests it moved some heavy elements' by next to nothing, and Bi's in Bi₂Se₃ by over half.", "We haven't compared a gradient at Tl with measurement, so the known error doesn't cover it.", "The remaining notes are on the crystal's structure and ground state.", "Without spin–orbit coupling, the gap in r²SCAN+rVV10 of a halide of Tl or Pb is typically about 10% too narrow.", "With spin–orbit coupling a gap in r²SCAN+rVV10 is usually too narrow, so it needn't be nearer the real one than the gap without."], "caution": "Some of these results are doubtful; see the notes after them.", "structure": {"cell": {"a": 8.532, "b": 13.721, "c": 7.676, "beta": 110.33}, "sites": [["Rb", "4g", 0, 0.3422, 0], ["Tl", "4h", 0, 0.1822, 0.5], ["Sn", "2a", 0, 0, 0], ["Br", "4i", 0.2024, 0, 0.7497], ["Br", "8j", 0.2277, 0.1524, 0.2352]], "relaxed_in": "r²SCAN+rVV10", "starting_structure": "a calculated one from the Alexandria database"}, "values": {"sites": {"Rb": {"Vzz_1e21_V_per_m2": 1.94, "asymmetry": 0.99, "isotope": "87Rb", "quadrupole_coupling_size_MHz": 6.26, "highest_NQR_line_MHz": 3.61}, "Tl": {"Vzz_1e21_V_per_m2": 2.07, "asymmetry": 0.1}, "Sn": {"Vzz_1e21_V_per_m2": 0.4, "asymmetry": 0.07}, "Br1": {"Vzz_1e21_V_per_m2": 6.21, "asymmetry": 0.54, "Vzz_axis": "towards a neighbouring Sn", "isotope": "79Br", "quadrupole_coupling_size_MHz": 46.4, "highest_NQR_line_MHz": 24.3}, "Br2": {"Vzz_1e21_V_per_m2": 13.3, "asymmetry": 0.58, "Vzz_axis": "towards a neighbouring Sn", "isotope": "79Br", "quadrupole_coupling_size_MHz": 99.4, "highest_NQR_line_MHz": 52.4}}}, "ground_state": {"method": "r²SCAN+rVV10", "program": "dft", "energy_above_hull_meV_per_atom": 59, "magnetic_order": "none"}, "notes_on_the_results": {"notes": ["By Löwdin's projections, Br1's p orbital along the axis of Vzz holds 1.78 electrons, and the two across it 1.85 each on average; Br2's p orbital along the axis of Vzz holds 1.72 electrons, and the two across it 1.89 each on average. These counts move charge from anions to cations, so they compare only between sites with like neighbours, and to about 0.03 electron. In our tests an imbalance of under 0.2 electron followed the gradient poorly.", "Where the asymmetry is near 1, Vzz's sign and axis say little."]}, "run_times": {"this_property": ["r²SCAN+rVV10 single point with electric field gradients (11 atoms, 96 k-points): 8 s on 16 vCPUs (Intel Xeon).", "r²SCAN+rVV10 single point (11 atoms, 96 k-points): 13 s on 16 vCPUs (Intel Xeon).", "Together these used 5.6 vCPU-minutes."]}}